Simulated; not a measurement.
{"formula": "Cs2BaSn2Se4", "space_group": "C2/m", "property": "effective masses", "method": {"name": "r²SCAN+rVV10 without spin–orbit coupling or phonons, as the bare bands' conductivity masses, averaged over each edge's carriers at 300 K", "program": "The DFT code and BoltzTraP2 26.3.1", "known_error": "In our tests against HSE06 with spin–orbit coupling, r²SCAN's mean masses were 8% off for the electrons of 12 semiconductors and 13% off for the holes of nine, which were mostly too light."}, "notes": ["A carrier's mass is the harmonic mean over directions.", "The distance to the next band is the least at one k-point, among the states within 0.1 eV of the edge.", "Spin–orbit coupling on its heavy atoms can change the masses markedly.", "Coordinates of k are in the reciprocal axes of the conventional cell."], "caution": "The crystal's structure or ground state is in some doubt; see the notes after the results.", "values": {"electron_mass_mₑ": 0.36, "electron_masses_by_direction_mₑ": {"along b": 0.16, "normal to the ab plane": 0.53, "along a": 2.4}, "electron_density_of_states_mass_mₑ": 0.57, "effective_density_of_conduction_states_at_300_K_per_cm3": 1.1e+19, "conduction_bottom_at": "Γ", "distance_to_the_next_conduction_band_eV": 1.02, "hole_mass_mₑ": 0.66, "hole_masses_by_direction_mₑ": {"along b": 0.26, "at 9° from a": 1.6, "at 9° from the normal to the ab plane": 8.2}, "hole_density_of_states_mass_mₑ": 3.0, "effective_density_of_valence_states_at_300_K_per_cm3": 1.3e+20, "valence_top_at": "near k = (0, 0.1, 0)", "distance_to_the_next_valence_band_eV": 0.91}, "structure": {"cell": {"a": 18.639, "b": 4.282, "c": 9.143, "beta": 118.42}, "sites": [["Cs", "4i", 0.1165, 0, 0.54], ["Ba", "2a", 0, 0, 0], ["Sn", "4i", 0.3014, 0, 0.9501], ["Se", "4i", 0.1929, 0, 0.243], ["Se", "4i", 0.449, 0, 0.2055]], "relaxed_in": "r²SCAN+rVV10", "starting_structure": "a calculated one from the Alexandria database"}, "ground_state": {"method": "r²SCAN+rVV10", "program": "dft", "energy_above_hull_meV_per_atom": 30, "magnetic_order": "none"}, "notes_on_the_results": {"notes": ["The remaining notes are on the crystal's structure and ground state.", "At its size, the gap in r²SCAN+rVV10 is typically 20 to 40% too narrow, by our tests, and can be under half the real one."]}, "run_times": {"this_property": ["r²SCAN+rVV10 single point with band energies, 6 runs (9 atoms, 80 k-points): from 11 s (bands at 58 k-points) to 23 s (bands at 320 k-points) on 16 vCPUs (Intel Xeon), summing to 1.7 min.", "r²SCAN+rVV10 single point with band energies (9 atoms, 80 k-points, bands at 1 k-point): 15 s on 4 vCPUs (Intel Xeon).", "BoltzTraP2, band interpolation and Boltzmann transport (9 atoms, 2 bands, 571 irreducible k-points): 25 s on 4 vCPUs (Intel Xeon).", "Together these used 30 vCPU-minutes."]}}